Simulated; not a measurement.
{"formula": "V2W6Mo", "space_group": "P-3m1", "property": "electric field gradients and quadrupole couplings", "method": {"name": "r²SCAN", "program": "dft", "known_error": "In our tests on 74 crystals, 83 quadrupole couplings of various elements lay typically 10% from the measured ones, and within 25% four times in five, though small ones can be far off."}, "notes": ["The gradients are for atoms at rest. Vzz is the tensor's principal value of largest size. A coupling is the size of eQVzz/h, for the isotope's tabulated quadrupole moment Q (Stone, IAEA, INDC(NDS)-0833, 2021). A site's number counts its element's sites in the structure's order.", "Spin–orbit coupling is left out, which can move the gradients at and beside W. In our tests it moved some heavy elements' by next to nothing, and Bi's in Bi₂Se₃ by over half.", "We haven't compared a gradient at W1 and W3 with measurement, so the known error doesn't cover it."], "caution": "Some of these results are doubtful; see the notes after them.", "structure": {"cell": {"a": 4.434, "c": 8.092}, "sites": [["V", "2d", "1/3", "2/3", 0.4455], ["W", "2c", 0, 0, 0.3371], ["W", "2d", "1/3", "2/3", 0.113], ["W", "2d", "1/3", "2/3", 0.7727], ["Mo", "1a", 0, 0, 0]], "relaxed_in": "r²SCAN", "starting_structure": "a calculated one from the Alexandria database"}, "values": {"sites": {"V": {"Vzz_1e21_V_per_m2": -0.56, "asymmetry": 0.0, "Vzz_axis": "along c (towards a neighbouring W)", "isotope": "51V", "quadrupole_coupling_size_MHz": 0.707, "highest_NQR_line_MHz": 0.152}, "W1": {"Vzz_1e21_V_per_m2": -0.77, "asymmetry": 0.0}, "W2": {"Vzz_1e21_V_per_m2": null}, "W3": {"Vzz_1e21_V_per_m2": 3.08, "asymmetry": 0.0}, "Mo": {"Vzz_1e21_V_per_m2": null}}}, "ground_state": {"method": "r²SCAN", "program": "dft", "energy_above_hull_meV_per_atom": 22, "magnetic_order": "none"}, "notes_on_the_results": {"notes": ["In 10²¹ V/m², Vzz comes out as +0.55 (asymmetry 0.00) at W2 and +0.05 (asymmetry 0.00) at Mo. That isn't given as a value, since it changes much with the k-points.", "By Löwdin's projections, V's d orbitals hold 3.92 electrons, and dxy + dx²−y² − (dxz + dyz)/2 − dz² is −0.01, with z along the axis of Vzz. These counts move charge from anions to cations, so they compare only between sites with like neighbours, and to about 0.03 electron. A positive imbalance makes Vzz more positive, but uneven p orbitals, which aren't counted, often outweigh it.", "At W1 and W3, a coarser mesh of k-points may change the gradient by up to a quarter, or by 0.04 × 10²¹ V/m² where it is small."]}, "run_times": {"this_property": ["r²SCAN single point with electric field gradients, 2 runs (9 atoms): 11 s (1,568 k-points) and 19 s (3,630 k-points) on 16 vCPUs (AMD EPYC).", "r²SCAN single point (9 atoms, 726 k-points): 19 s on 4 vCPUs (AMD EPYC).", "Together these used 9.3 vCPU-minutes."]}}